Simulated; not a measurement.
{"formula": "CsAuCl3", "space_group": "I4/mmm", "property": "relaxed structure and ground state", "method": {"name": "r²SCAN+D3", "program": "dft", "in_general": "The crystal is relaxed with density functional theory in a plane-wave PAW code, using r²SCAN+D3, with spin. That is r²SCAN, a meta-GGA functional, with the D3(BJ) correction for dispersion forces. DFT starts from a learned potential's guess (PET-MAD or PET-OMat) where that lies near the starting structure, and from the starting structure too where the guess goes far. A few collinear magnetic orders are tried wherever a moment survives, and the relaxation keeps the starting symmetry unless such an order lowers it. All this is at 0 K, for perfectly ordered crystals, without zero-point energy, spin–orbit coupling or a Hubbard U. D3 adds an attraction between pairs of atoms, whose strength goes by their elements and their numbers of neighbours. It is used with Becke–Johnson damping and without its three-body term. D4 has one, but its pair terms differ too, since they depend on charges and have other fitted numbers. In the binding between layers, chains or molecules, that difference outweighed the triples in about half of 38 crystals that we compared. For some elements the pairs' strength can change abruptly with the number of neighbours, which put steps of up to 75 meV per atom in the energies of their measured crystals as we scaled the cells. Such steps turned up with Cr, Mn, Fe, Co, Ni, Ge, Mo, Tc, Ru, Pd, In, Sn, W, Re, Tl and Pb, though seldom with some of them."}, "values": {"volume_Å3_per_atom": 29.56, "density_g_per_cm3": 4.9, "formation_energy_eV_per_atom": -1.308, "band_gap_eV": 0.64, "least_direct_gap_eV": 0.68, "magnetic_order": "none"}, "structure": {"cell": {"a": 7.378, "c": 10.862}, "sites": [["Cs", "4d", 0, 0.5, 0.25], ["Au", "2a", 0, 0, 0], ["Au", "2b", 0, 0, 0.5], ["Cl", "4e", 0, 0, 0.2128], ["Cl", "8h", 0.2757, 0.2757, 0]], "relaxed_in": "r²SCAN+D3", "starting_structure": "a measured one from the Crystallography Open Database", "before_relaxation": {"space_group": "I4/mmm", "cell": {"a": 7.49, "c": 10.87}, "sites": [["Cs", "4d", 0, 0.5, 0.25], ["Au", "2a", 0, 0, 0], ["Au", "2b", 0, 0, 0.5], ["Cl", "4e", 0, 0, 0.212], ["Cl", "8h", 0.272, 0.272, 0]]}}, "measured": ["Measured at an unlisted temperature: a = 7.490 Å and c = 10.870 Å (Elliott and Pauling, Journal of the American Chemical Society, 1938; COD 1010201). Cells that old were often given in kX units, and so may be 0.2% too short. The relaxed volume is 3.0% smaller. In the measured cell, the relaxed fractional coordinates put every atom within 0.04 Å of its measured place."], "notes_on_the_results": {"notes": ["Relaxed CsAuCl₃: space group I4/mmm, 10 atoms in the primitive cell, 29.56 Å³ per atom, 4.90 g/cm³", "Neighbours: Cs has 12 Cl (4 at 3.71 and 8 at 3.77 Å) [CsCl₁₂ cuboctahedron]. Au1 has 6 Cl (2 at 2.31 and 4 at 2.88 Å, the nearest two 180° apart). Au2 has 6 Cl (4 at 2.34 and 2 at 3.12 Å) [AuCl₄ square]. Cl1 has 2 Au at 2.31 and 3.12 Å (180° apart) and 4 Cs at 3.71 Å. Cl2 has 2 Au at 2.34 and 2.88 Å (180° apart) and 4 Cs at 3.77 Å.", "Formation energy: −1.308 eV per atom, from bcc Cs (space group Im-3m), fcc Au (space group Fm-3m) and Cl₂ molecules.", "Magnetism: no moments survive from a start with parallel spins.", "Band gap (r²SCAN+D3): 0.64 eV, indirect, from a point near k = (0.4, 0, 0) to a point near k = (0.49, 0, 0). At their nearest, the two edges' k-points lie 0.08 Å⁻¹ apart. The least direct gap is 0.68 eV, at a point near k = (0.47, 0, 0). Here k is in the reciprocal axes of the conventional cell."]}, "run_times": {"this_calculation": ["r²SCAN+D3 single point, 2 runs (10 atoms): 8 s (3×3×3 k-mesh, spin-polarised) and 10 s (5×5×5 k-mesh) on 4 vCPUs (Intel Xeon).", "r²SCAN+D3 relaxation (10 atoms, 3×3×3 k-mesh, 6 steps): 10 s on 4 vCPUs (Intel Xeon).", "r²SCAN+D3 single point with band energies, 3 runs (10 atoms, 75 k-points): from 9 s (bands at 13 k-points) to 17 s (bands at 63 k-points) on 4 vCPUs (Intel Xeon), summing to 41 s.", "s-dftd3, D3 dispersion energies at several volumes (10 atoms): 1 s on 4 vCPUs (Intel Xeon).", "Together these used 4.7 vCPU-minutes."]}}